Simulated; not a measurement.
{"formula": "BaCaO2", "space_group": "Pnma", "property": "band gap under pressure", "method": {"name": "r²SCAN, from cells of slightly less and more volume with the shape and atoms relaxed, at 0 K", "program": "dft", "known_error": "In our tests of r²SCAN on nine mostly stiff crystals without moments, the gap's dE/d ln V was on average 1.0 eV from the measured one and its dE/dP 7 meV per GPa, though a soft crystal's error per GPa can be many times that."}, "notes": ["The remaining notes are on the crystal's structure and ground state.", "The gap in r²SCAN is typically 20 to 30% too narrow, by our tests."], "caution": "Some of these results are doubtful; see the notes after them.", "values": {"gap_slope_with_pressure_meV_per_GPa": -1.5, "gap_slope_with_log_volume_eV": 0.12, "least_direct_gap_slope_with_log_volume_eV": 0.12, "hydrostatic_bulk_modulus_GPa": 83.4}, "structure": {"cell": {"a": 6.256, "b": 3.713, "c": 12.127}, "sites": [["Ba", "4c", 0.0896, 0.25, 0.1421], ["Ca", "4c", 0.413, 0.25, 0.8926], ["O", "4c", 0.1561, 0.25, 0.752], ["O", "4c", 0.2158, 0.25, 0.4817]], "relaxed_in": "r²SCAN", "starting_structure": "a calculated one from the Materials Project"}, "ground_state": {"method": "r²SCAN", "program": "dft", "energy_above_hull_meV_per_atom": 59, "band_gap_eV": 3.3, "magnetic_order": "none"}, "notes_on_the_results": {"notes": ["With 2% less and more volume (steps of 0.02 in ln V), and the shape and atoms relaxed, the pressure changes by +1.75 and −1.59 GPa, which is a bulk modulus of 83.4 GPa. Each 1% of volume changes a by 0.29%, b by 0.40% and c by 0.31%.", "The r²SCAN gap changes by −2 meV when squeezed and by +3 meV when stretched, so dE/d ln V is 0.12 eV and dE/dP is −1.5 meV per GPa.", "The gap stays direct, so the least direct gap has nearly the same slope.", "A slope of under 1 eV in the volume is within the method's error, so even its sign is unsure."]}, "run_times": {"this_property": ["r²SCAN relaxation in a fixed cell, 4 runs (16 atoms, 150 k-points): from 30 s (3 steps) to 36 s (4 steps) on 4 vCPUs (AMD EPYC), summing to 2.2 min.", "r²SCAN relaxation in a fixed cell, 2 runs (16 atoms, 150 k-points): 10 s (1 step) and 18 s (4 steps) on 16 vCPUs (AMD EPYC).", "r²SCAN single point with band energies, 3 runs (16 atoms, 30 k-points, bands at 22 k-points): 14 to 15 s each on 4 vCPUs (AMD EPYC), summing to 43 s.", "Together these used 19 vCPU-minutes."]}}